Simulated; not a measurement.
{"formula": "SrCuNiF6", "space_group": "C2", "property": "phonon spectrum", "method": {"name": "harmonic phonons by finite displacements in r²SCAN+U", "program": "Our DFT code for the forces and phonopy 4.13 for the interpolation, with our own scripts for the force constants and sums", "known_error": "In our tests of r²SCAN, 11 of 136 crystals with a measured structure had an imaginary mode, and in 7 crystals whose lowest mode was at 20i to 73i cm⁻¹, VASP's lay within 9 cm⁻¹ of it."}, "notes": ["The force constants are from frozen waves at 6 distinct wavevectors, on a superlattice that is at least 10 Å across.", "The LO–TO splitting is from Born charges and ε∞ found by perturbation theory in our DFT code with PBEsol+U, on the crystal as relaxed in PBEsol+U, with a U of 7 eV on Cu and 6.2 eV on Ni, so the longitudinal modes and the highest frequency are less sure than the rest.", "The optical frequencies at Γ are without the shift of the longitudinal modes.", "The zone's boundary is listed only where a wave doubles the cell.", "The dispersion's lines are in the reciprocal axes of the conventional cell, and run from Γ up to the wave that doubles the primitive cell. A point with * is interpolated, which is least sure for the lowest branches, and can make a real mode imaginary. At ζ = 0 the longitudinal modes have their shift for that direction.", "A negative frequency is an imaginary one.", "Wavevectors q are in the reciprocal axes of the conventional cell. After ≡ comes the shortest equivalent one.", "The remaining notes are on the crystal's structure and ground state.", "r²SCAN+U can choose the wrong magnetic order, or give one to a crystal that really has none."], "caution": "Some of these results are doubtful; see the notes after them.", "structure": {"cell": {"a": 5.41, "b": 8.868, "c": 5.253, "beta": 92.26}, "sites": [["Sr", "2a", 0, 0, 0], ["Cu", "2b", 0, 0.3266, 0.5], ["Ni", "2b", 0, 0.6634, 0.5], ["F", "4c", 0.1348, 0.4877, 0.7098], ["F", "4c", 0.1662, 0.8072, 0.7351], ["F", "4c", 0.1815, 0.1744, 0.6933]], "relaxed_in": "r²SCAN+U (U = 2.4 eV on Ni)", "starting_structure": "a calculated one from the Alexandria database"}, "values": {"has_imaginary_modes": true, "most_imaginary_frequency_cm-1": -22, "most_imaginary_at": "q = (1, 0, 1/2) ≡ (0, 1, 1/2)", "highest_frequency_cm-1": 516, "optical_frequencies_at_gamma_cm-1": [86, 117, 127, 138, 144, 148, 179, 181, 217, 223, 230, 236, 250, 260, 276, 321, 329, 365, 385, 416, 433, 437, 454, 467], "highest_longitudinal_frequency_at_gamma_cm-1": 516, "frequencies_at_zone_boundary_cm-1": {"q = (1, 0, 1/2) ≡ (0, 1, 1/2)": [-22, 71, 94, 100, 114, 115, 136, 145, 148, 170, 187, 196, 209, 227, 244, 256, 274, 292, 323, 348, 394, 402, 430, 437, 437, 460, 466], "q = (1, 0, 0) ≡ (0, 1, 0)": [28, 65, 80, 96, 102, 125, 141, 151, 162, 190, 190, 200, 209, 211, 238, 255, 258, 278, 332, 338, 373, 411, 419, 436, 440, 468, 502], "q = (1/2, 1/2, 1/2)": [37, 61, 81, 98, 101, 128, 138, 147, 159, 168, 188, 197, 230, 231, 243, 261, 265, 284, 336, 349, 363, 403, 425, 433, 450, 458, 472], "q = (1/2, 1/2, 0)": [47, 57, 95, 101, 109, 122, 133, 148, 168, 172, 191, 195, 209, 226, 246, 253, 272, 290, 325, 352, 366, 404, 420, 440, 457, 465, 473], "q = (0, 0, 1/2)": [74, 78, 89, 96, 105, 109, 135, 154, 165, 177, 181, 209, 216, 228, 233, 246, 265, 287, 323, 330, 370, 390, 426, 432, 450, 474, 501]}, "dispersion_cm-1": {"(ζ, 0, 0)": {"ζ = 0": [0, 0, 0, 90, 118, 127, 140, 144, 163, 181, 184, 223, 226, 234, 236, 250, 260, 301, 321, 336, 385, 391, 429, 433, 454, 467, 482], "ζ = 1/2*": [48, 63, 66, 100, 113, 123, 133, 153, 163, 183, 185, 202, 216, 222, 242, 255, 271, 288, 323, 350, 376, 398, 420, 439, 454, 469, 474], "ζ = 1": [28, 65, 80, 96, 102, 125, 141, 151, 162, 190, 190, 200, 209, 211, 238, 255, 258, 278, 332, 338, 373, 411, 419, 436, 440, 468, 502]}, "(0, ζ, 0)": {"ζ = 0": [0, 0, 0, 86, 117, 138, 142, 148, 154, 179, 188, 217, 223, 230, 237, 250, 261, 276, 322, 329, 365, 416, 419, 437, 452, 463, 514], "ζ = 1/2*": [23, 53, 89, 93, 107, 119, 132, 145, 146, 191, 193, 212, 216, 220, 238, 252, 259, 279, 329, 329, 370, 414, 422, 436, 446, 463, 509], "ζ = 1": [28, 65, 80, 96, 102, 125, 141, 151, 162, 190, 190, 200, 209, 211, 238, 255, 258, 278, 332, 338, 373, 411, 419, 436, 440, 468, 502]}, "(0, 0, ζ)": {"ζ = 0": [0, 0, 0, 100, 127, 129, 138, 144, 150, 180, 181, 222, 223, 236, 237, 252, 260, 287, 321, 330, 369, 385, 430, 433, 454, 467, 506], "ζ = 1/4*": [45, 47, 65, 100, 120, 127, 139, 140, 152, 177, 183, 217, 225, 228, 236, 249, 263, 287, 322, 330, 369, 388, 428, 433, 452, 470, 504], "ζ = 1/2": [74, 78, 89, 96, 105, 109, 135, 154, 165, 177, 181, 209, 216, 228, 233, 246, 265, 287, 323, 330, 370, 390, 426, 432, 450, 474, 501]}}, "density_of_states": {"bin_width_cm-1": 40, "percent_of_modes": [1, 8, 11, 11, 11, 11, 10, 3, 7, 5, 10, 9, 2], "percent_imaginary": "<0.1"}, "mean_frequency_cm-1": null, "zero_point_energy_meV_per_atom": null, "vibrational_entropy_J_per_K_mol_atoms": null, "isochoric_heat_capacity_J_per_K_mol_atoms": null}, "ground_state": {"method": "r²SCAN+U", "program": "our DFT code", "energy_above_hull_meV_per_atom": 42, "magnetic_order": "antiferromagnetic"}, "notes_on_the_results": {"notes": ["There are imaginary modes at 1 of the 6 wavevectors that were calculated. The lowest calculated mode is 22i cm⁻¹ at q = (1, 0, 1/2) ≡ (0, 1, 1/2). It has 45% of its kinetic energy on F, 35% on Sr, 10% on Cu and 10% on Ni. F moves furthest. So the crystal would probably distort at 0 K, unless zero-point motion prevents it. Heat can make such a structure stable, which harmonic phonons can't show.", "The sums over the modes don't count as values, since they need every mode to be real. With every imaginary mode taken as a real one of the same size, the sums over the zone give a mean frequency of 249 cm⁻¹, a zero-point energy of 46.2 meV per atom, and at 298 K an entropy of 26.6 and a heat capacity of 21.7 J/(K·mol of atoms). The lowest gap in the spectrum runs from 312 to 321 cm⁻¹.", "The forces are those of its calculated antiferromagnetic order at 0 K.", "The remaining notes are on the crystal's structure and ground state.", "The crystal has moments on Cu, which has no U, and in our tests on such compounds the gap in r²SCAN+U was typically a third of HSE06's."]}, "run_times": {"this_property": ["Our DFT code, r²SCAN+U single point, 131 runs (spin-polarised): from 16 s (18 atoms, 96 k-points) to 59 s (36 atoms, 48 k-points) on 16 vCPUs, summing to 81 min.", "Our DFT code, PBEsol+U single point, 4 runs (18 atoms, spin-polarised): from 14 s (24 k-points, light settings) to 24 s (36 k-points) on 4 vCPUs (AMD EPYC), summing to 73 s.", "Our DFT code, PBEsol+U single point (18 atoms, 150 k-points, spin-polarised): 18 s on 16 vCPUs (AMD EPYC).", "Our DFT code, PBEsol+U search for the lowest filling of the orbitals, 2 runs (18 atoms, 12 k-points, spin-polarised, light settings): 12 to 42 s each on 4 vCPUs (AMD EPYC).", "Our DFT code, PBEsol+U relaxation (18 atoms, 36 k-points, spin-polarised, 6 steps): 18 s on 16 vCPUs (AMD EPYC).", "Our DFT code, PBEsol+U single point with band energies, 2 runs (18 atoms, 150 k-points, spin-polarised): 21 s (bands at 10 k-points) and 39 s (bands at 95 k-points) on 16 vCPUs (AMD EPYC).", "Our DFT code, PBEsol+U DFPT permittivity and Born charges with their ground state (18 atoms, 36 k-points, further k-points of its own for the field's response, spin-polarised): 33 s on 16 vCPUs (AMD EPYC).", "phonopy, phonon spectrum and thermal properties from given force constants (9 atoms): 3 s on 4 vCPUs (AMD EPYC).", "phonopy, phonon density of states from given force constants (9 atoms): 3 s on 4 vCPUs (AMD EPYC).", "phonopy, phonon dispersion from given force constants (9 atoms): 2 s on 4 vCPUs (AMD EPYC).", "Together these used 22 vCPU-hours."]}}